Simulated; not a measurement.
{"formula": "CaAgSb", "space_group": "P2_1/m", "property": "Mössbauer parameters", "of": {"nucleus": "121Sb"}, "method": {"name": "r²SCAN+rVV10", "program": "dft", "known_error": "In our tests its isomer shifts missed 16 measured ones by 0.5 mm/s on average, and its quadrupole couplings missed 83 measured ones of various elements, three of them Sb's, by 10% in the median."}, "notes": ["The parameters are for atoms at rest. Velocities are for the γ ray of 37.13 keV. The coupling is eQVzz, for the ground level's tabulated quadrupole moment Q of −543 mb (Stone, IAEA, INDC(NDS)-0833, 2021). A site's number counts its element's sites in the structure's order.", "The isomer shift is against InSb, from the density at the nucleus by a straight line that is fitted to the measured shifts of 16 sites. In our tests that line put InSb itself at +0.47 mm/s, and not at zero. How well it ranks similar crystals hasn't been tested.", "Spin–orbit coupling is left out, which can move the gradients at and beside Sb. In our tests it moved some heavy elements' by next to nothing, and Bi's in Bi₂Se₃ by over half."], "caution": "The crystal's structure or ground state is in some doubt; see the notes after the results.", "values": {"sites": {"Sb1": {"isomer_shift_mm_per_s": 1.6, "quadrupole_coupling_mm_per_s": -6.76, "Vzz_1e21_V_per_m2": 15.4, "asymmetry": 0.58, "Vzz_axis": "at 53° to its shortest bond (to Ag)"}, "Sb2": {"isomer_shift_mm_per_s": 1.41, "quadrupole_coupling_mm_per_s": 7.45, "Vzz_1e21_V_per_m2": -17.0, "asymmetry": 0.39, "Vzz_axis": "towards a neighbouring Ca"}, "Sb3": {"isomer_shift_mm_per_s": 1.48, "quadrupole_coupling_mm_per_s": 7.54, "Vzz_1e21_V_per_m2": -17.2, "asymmetry": 0.15, "Vzz_axis": "along b"}}, "mean_isomer_shift_mm_per_s": 1.49}, "structure": {"cell": {"a": 7.518, "b": 4.55, "c": 12.864, "beta": 89.92}, "sites": [["Ca", "2e", 0.0224, 0.25, 0.1276], ["Ca", "2e", 0.1687, 0.25, 0.4215], ["Ca", "2e", 0.5238, 0.25, 0.2012], ["Ag", "2e", 0.1457, 0.25, 0.7098], ["Ag", "2e", 0.5013, 0.25, 0.5881], ["Ag", "2e", 0.6405, 0.25, 0.9568], ["Sb", "2e", 0.2563, 0.25, 0.9237], ["Sb", "2e", 0.7466, 0.25, 0.4097], ["Sb", "2e", 0.7648, 0.25, 0.748]], "relaxed_in": "r²SCAN+rVV10", "starting_structure": "a calculated one from the Alexandria database"}, "ground_state": {"method": "r²SCAN+rVV10", "program": "dft", "energy_above_hull_meV_per_atom": 0, "magnetic_order": "none"}, "notes_on_the_results": {"notes": ["By Löwdin's projections, Sb1's valence shell holds 1.59 s and 4.25 p electrons, of which the p orbital along the axis of Vzz holds 1.35 electrons, and the two across it 1.45 each on average; Sb2's valence shell holds 1.62 s and 4.25 p electrons, of which the p orbital along the axis of Vzz holds 1.48 electrons, and the two across it 1.38 each on average; Sb3's valence shell holds 1.58 s and 4.21 p electrons, of which the p orbital along the axis of Vzz holds 1.48 electrons, and the two across it 1.37 each on average. These counts move charge from anions to cations, so they compare only between sites with like neighbours, and to about 0.03 electron. In our tests an imbalance of under 0.2 electron followed the gradient poorly. In a few test crystals an s electron was worth about −19 mm/s of shift, and a p electron +1.", "The remaining notes are on the crystal's structure and ground state.", "The ground state's band edges weren't searched for again with spin–orbit coupling, so its gap with that may be too wide.", "In r²SCAN+rVV10, a gap as narrow as this crystal's is often half the real one, or less."]}, "run_times": {"this_property": ["r²SCAN+rVV10 single point with electric field gradients (18 atoms, 100 k-points): 19 s on 16 vCPUs (Intel Xeon).", "r²SCAN+rVV10 single point (18 atoms, 100 k-points): 47 s on 16 vCPUs (Intel Xeon).", "Together these used 18 vCPU-minutes."]}}